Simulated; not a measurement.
{"formula": "BaAu5", "space_group": "P6/mmm", "property": "relaxed structure and formation energy", "method": {"name": "r²SCAN", "program": "dft", "known_error": "On alloys and other crystals with few anions or none in our tests, it missed measured formation enthalpies by 0.05 eV per atom and volumes by 1.5% on average."}, "notes": ["A learned potential took the relaxation's first steps, and DFT finished it. No distortion of lower symmetry was looked for, except any that an order of spins or orbitals brings, so the crystal may be unstable against one.", "The values with spin–orbit coupling rest on a further run, with no atom moved. All the others leave it out.", "The hull is built from a list of measured and predicted phases of these elements, in the same method. Most of those were relaxed by a learned potential and then loosely by DFT, which in a few left the potential's cell as it was.", "In our tests the cohesive energies of 22 transition metals missed by 0.4 eV per atom on average, and a compound carries its elements' errors in proportion.", "The states at the Fermi level are averaged over about 0.1 eV.", "A label such as Au1 counts that element's sites, in the structure's order.", "The formation energy is relative to bcc Ba and fcc Au."], "structure": {"cell": {"a": 5.829, "c": 4.537}, "sites": [["Ba", "1a", 0, 0, 0], ["Au", "2c", "1/3", "2/3", 0], ["Au", "3g", 0.5, 0, 0.5]], "relaxed_in": "r²SCAN", "before_relaxation": {"source": "a measured one from the Crystallography Open Database", "space_group": "P6/mmm", "cell": {"a": 5.69, "c": 4.542}, "sites": [["Ba", "1a", 0, 0, 0], ["Au", "2c", "1/3", "2/3", 0], ["Au", "3g", 0.5, 0, 0.5]]}}, "values": {"formation_energy_eV_per_atom": -0.487, "energy_above_hull_meV_per_atom": 0, "cohesive_energy_eV_per_atom": 3.68, "band_gap_eV": 0.0, "states_at_fermi_level_per_eV_per_atom": 0.48, "unenhanced_sommerfeld_coefficient_mJ_per_K2_per_mol_of_atoms": 1.14, "density_g_per_cm3": 13.96, "volume_Å3_per_atom": 22.25, "magnetic_order": "none", "formation_energy_with_spin_orbit_eV_per_atom": -0.492, "band_gap_with_spin_orbit_eV": 0.0, "states_at_fermi_level_with_spin_orbit_per_eV_per_atom": 0.49, "dimensions_of_bonding": 3, "is_polar": false, "nearest_neighbours_Å": {"Au–Au": 2.82, "Ba–Au": 3.37}, "neighbours": {"Ba": "18 Au (6 at 3.37 and 12 at 3.69 Å)", "Au1": "9 Au (6 at 2.82 and 3 at 3.37 Å) and 3 Ba at 3.37 Å", "Au2": "8 Au (4 at 2.82 and 4 at 2.91 Å) and 4 Ba at 3.69 Å [icosahedron]"}, "lowest_mixture_of_other_formulas": [{"formula": "Ba2Au17", "space_group": "R-3m", "share_of_atoms": 0.731, "formation_energy_eV_per_atom": -0.313, "structure_is_from": "Alexandria"}, {"formula": "BaAu2", "space_group": "P6/mmm", "share_of_atoms": 0.269, "formation_energy_eV_per_atom": -0.816, "structure_is_from": "the Materials Project"}], "energy_above_that_mixture_meV_per_atom": -39}, "measured": ["Measured at an unlisted temperature: a = 5.690 Å and c = 4.542 Å (Atti della Accademia Nazionale dei Lincei, Classe di Scienze Fisiche, Matematiche e Naturali, Rendiconti, Serie 8 42, 504, 1967; COD 1510547). The relaxed volume is 4.8% larger.", "Measured: band gap 0 eV (a metal, no gap).", "Measured: volume 21.23 Å³/atom (diffraction)."], "notes_on_the_results": {"notes": ["Learned potentials relaxed some other structures of this formula and put them higher, and DFT didn't calculate them. The nearest is in space group F-43m, and is estimated to lie about 60 meV per atom higher.", "The relaxed crystal is itself among the listed phases, one from the Materials Project, and the Materials Project or the COD lists a sample in its space group.", "No lower state came from starting with parallel spins."]}, "run_times": {"relaxation_and_ground_state": ["r²SCAN single point, 5 runs (6 atoms): from 6 s (288 k-points, light settings) to 37 s (288 k-points, spin-polarised, light settings) on 4 vCPUs, summing to 79 s.", "r²SCAN relaxation (6 atoms, 392 k-points, 6 steps): 25 s on 4 vCPUs (AMD EPYC).", "r²SCAN single point with band energies (6 atoms, 441 k-points, bands at 152 k-points): 22 s on 4 vCPUs (Intel Xeon).", "r²SCAN single point with density of states (6 atoms, 175 k-points, 1,400-point k-mesh for the density of states): 10 s on 4 vCPUs (Intel Xeon 6975P-C).", "r²SCAN+SOC single point with density of states (6 atoms, 175 k-points, 1,400-point k-mesh for the density of states): 3.1 min on 4 vCPUs (AMD EPYC 7R43).", "Together these used 22 vCPU-minutes."]}}